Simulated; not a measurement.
{"title": "Diffusion of Cu through IrAl, by Al vacancies", "series": ["Cu in intermetallic compounds, on a host atom's site", "Guests in IrAl, on the Al site"], "method": "Plane-wave PAW DFT in our DFT code, in a neutral periodic cell of the ideal crystal, of fixed size, at 0 K, with no zero-point energy or spin–orbit coupling. The learned potential PET-OMat-S 1.0 proposed starting structures, and gives none of the values. r²SCAN relaxed them with quicker settings: a 2×2×2 k-mesh, a smearing of 0.2 eV, coarser grids, larger cores for a host's late metals, and plane waves that fade out around 390 eV. r²SCAN's energies are single points at those structures, on a 5×5×5 mesh (interpolated from a coarser one) with that cutoff at 570 eV and a search for lower electronic and magnetic states, and are extrapolated from a smearing of 0.1 eV to none. PBEsol, RPBE and optB86b-vdW gave single points on the coarse mesh, with spin only where r²SCAN has moments and with those structures stretched to each one's own lattice, and take r²SCAN's correction for the mesh.", "search": "The potential found 11 forms and tried 118 paths between them. r²SCAN then made 12 relaxations, screened the saddles that could matter by single points, and made 2 climbing-image elastic bands, from bent starts. No saddle's vibrations were calculated. The search allows one vacancy, within 5.4 Å of the guest, and at most one host atom on a wrong site, so it leaves out clusters of vacancies. This is diffusion through the perfect lattice, while in a real film grain boundaries are often much faster.", "definitions": "The migration barrier is the highest saddle of the lowest path found on which the guest can travel without end, over the defect's lowest form. The pair has to travel as a whole, so the vacancy must also get round the guest, or leave it and come back. A binding energy is positive where the two attract. The activation energies are the highest saddle over the lone guest on its site, with and without the cost of making the vacancy, and hold at low temperature while few guests are paired. But where a vacancy costs less than the binding energy, most guests on these sites are paired in equilibrium, so the one with equilibrium vacancies counts from the pair, and equals the migration barrier. Clusters aren't allowed for. A guest that prefers another sort of site has to pay that difference too. A removed host atom joins its own pure element (face-centred cubic Ir; face-centred cubic Al), so energies for different sites aren't for one equilibrium. A relaxation volume is by how much the defect would swell a free crystal, and directions are on the conventional cell's three axes.", "known_errors": "Against measurements, the main method's activation energies with equilibrium vacancies, taken at a pure element's chemical potential or midway between the two and not at these records' narrower limits, were 51% off on average (2.25 eV, and at worst 101% too high, for Mo in MoSi₂) for 10 cases in TiC, ZrC, NbC, NiAl, MoSi₂, TiSi₂, CoSi₂ and TiN, and 9 were too high. That misses our mark for the values. The other functionals erred alike. The cell's size and the search's limits explain a part. The rest, which wasn't tested, is probably that real samples are off stoichiometry, and diffuse by clusters of defects or along boundaries. So diffusion in a real film may be many decades faster. The barrier wasn't checked apart from the other terms. In tests, a final mesh 1.6 times as dense moved 9 barriers by 0.01 eV on average (0.4% of their size, and 0.03 eV at most), and 21 vacancies' formation energies by 0.03 eV on average (1.4% of their size, and 0.13 eV at most). Cells of twice the size moved 14 barriers by 0.09 eV on average (3.0% of their size, and 0.39 eV at most), and 12 vacancies' formation energies by 0.07 eV on average (2.3% of their size, and 0.29 eV at most). VASP in our DFT code's place moved 7 barriers by 0.01 eV on average (0.3% of their size, and 0.02 eV at most), and 4 vacancies' formation energies by 0.01 eV on average (0.3% of their size, and 0.02 eV at most). The search can miss a lower path or form. Of 53 routes that a test searched again, twice as hard and with other potentials, 4 ended with a saddle or a resting form over 0.1 eV lower, and 2 with one that much higher, by up to 23% of the barrier. Binding energies are less sure in proportion. The denser mesh moved 7 of them by 0.03 eV on average (9% of their size, and 0.06 eV at most), and the larger cells moved 10 by 0.04 eV (10%, and 0.14 eV at most).", "doubts": ["Some of these results are doubtful; see the notes after them."], "host": {"name": "IrAl", "structure": "CsCl type", "space_group": "Pm-3m (221)", "r²SCAN lattice constants, Å": [2.994, 2.994, 2.994], "r²SCAN bulk modulus, GPa": 250, "supercell": "108 sites, at least 12.7 Å from their images", "formation energy, eV per atom": {"r²SCAN": -1.04, "PBEsol": -0.93, "RPBE": -0.92, "optB86b-vdW": -0.93}, "r²SCAN mean Bader charges, e": {"Ir": -2.33, "Al": 2.33}}, "values": {"migration barrier, eV": {"r²SCAN": 2.48, "PBEsol": 2.42, "RPBE": 2.18, "optB86b-vdW": 2.23}, "vacancy's formation energy, eV": {"against pure Al": {"r²SCAN": 1.37, "PBEsol": 1.52, "RPBE": 1.24, "optB86b-vdW": 1.32}}, "binding energy of the lowest pair, eV": {"r²SCAN": -0.27, "PBEsol": -0.24, "RPBE": -0.24, "optB86b-vdW": -0.24}, "activation energy at a fixed concentration of vacancies, eV": {"r²SCAN": 2.76, "PBEsol": 2.66, "RPBE": 2.42, "optB86b-vdW": 2.47}, "r²SCAN binding energy of a pair 5.19 Å apart, eV": -0.31, "the path's highest hop that moves the guest": {"in which": "the guest moves 2.92 Å", "its top over the lowest pair, eV": {"r²SCAN": 2.28, "PBEsol": 2.32, "RPBE": 2.08, "optB86b-vdW": 2.17}}, "directions": "That barrier is for travel in all three dimensions.", "agreement": "r²SCAN, PBEsol, RPBE and optB86b-vdW put the migration barrier from 2.18 to 2.48 eV, a spread of 12% of r²SCAN's value."}, "rates": {"about": "Each is log₁₀ of a rate in s⁻¹, as ν exp(−E/kT) with that functional's energy. ν is 7.3 THz, the frequency in a sine-shaped well of the limiting hop's r²SCAN height, length and mass. That leaves out the entropy and the number of equivalent hops, which can add two or more decades, and an error of 0.1 eV is 0.75 decades at 400 °C.", "one pair's passages over the highest saddle": {"100 °C": {"r²SCAN": -20.7, "PBEsol": -19.8, "RPBE": -16.6, "optB86b-vdW": -17.2}, "400 °C": {"r²SCAN": -5.7, "PBEsol": -5.2, "RPBE": -3.5, "optB86b-vdW": -3.8}, "800 °C": {"r²SCAN": 1.2, "PBEsol": 1.5, "RPBE": 2.6, "optB86b-vdW": 2.4}}}, "the lowest form, in r²SCAN": {"form": "The guest is on a site of Al, 0.0 Å from its centre. Empty site: Al (4.2 Å from the guest).", "guest's nearest atoms' distances, Å": {"Ir": [2.61, 2.61, 2.63, 2.63, 2.63, 2.63, 2.63, 2.63], "Al": [2.93, 2.93, 2.96, 2.96, 2.96, 2.96]}, "guest's Bader charge, e": 0.29, "guest's Bader volume, Å³": 9.8, "guest's moment, μB": 0.0, "relaxation volume, Å³": -8.7, "atoms around the guest (x y z from it, Å)": "Ir 1.51 1.51 1.51; Ir 1.51 -1.51 1.51; Ir -1.52 1.51 1.52; Ir -1.52 -1.51 1.52; Ir 1.52 1.51 -1.53; Ir -1.52 -1.51 -1.52; Ir -1.52 1.51 -1.52; Ir 1.52 -1.51 -1.53; Al 0.02 2.93 0.02; Al 0.02 -2.93 0.02; Al 2.96 0.00 0.06; Al 0.06 0.00 2.96; Al -2.96 0.00 0.00; Al 0.00 0.00 -2.96"}, "the highest saddle, in r²SCAN": {"on a hop in which": "an atom of Al moves 2.86 Å", "that atom's nearest atoms' distances, Å": {"Ir": [2.3, 2.3, 2.32, 2.32]}, "guest's nearest atoms' distances, Å": {"Ir": [2.6, 2.6, 2.6, 2.6, 2.65, 2.65, 2.66, 2.66], "Al": [2.93, 2.96, 3.0, 3.0, 3.01, 3.24]}, "guest's Bader charge, e": 0.29, "guest's Bader volume, Å³": 10.1, "guest's moment, μB": 0.0, "relaxation volume, Å³": -1.0, "atoms around the guest (x y z from it, Å)": "Ir 1.32 1.69 1.48; Ir 1.32 -1.68 1.47; Ir 1.45 1.53 -1.53; Ir 1.45 -1.53 -1.53; Ir -1.58 -1.52 1.49; Ir -1.58 1.52 1.49; Ir -1.58 -1.50 -1.54; Ir -1.58 1.50 -1.54; Al 0.00 0.00 2.93; Al -0.03 0.00 -2.96; Al -0.08 -3.00 -0.07; Al -0.08 3.00 -0.08; Al -3.01 0.00 -0.02; Al 2.88 0.00 1.49"}, "path": {"about": "Energies here are r²SCAN's with the quicker settings, over form A, which is the lowest with the final ones. These hops can be repeated without end, and each round advances the guest by 2.12 Å along [1 0 -1] on average.", "forms": {"A": {"energy, eV": 0.0, "form": "The guest is on a site of Al, 0.0 Å from its centre. Empty site: Al (4.2 Å from the guest)."}, "B": {"energy, eV": 0.21, "form": "The guest is on a site of Al, 0.04 Å from its centre. Empty site: Al (3.0 Å from the guest)."}}, "hops": [{"from": "A", "to": "B", "in which": "an atom of Al moves 2.86 Å", "top, eV": 2.46}, {"from": "B", "to": "B", "in which": "the guest moves 2.92 Å", "top, eV": 2.26}, {"from": "B", "to": "A", "in which": "an atom of Al moves 2.86 Å", "top, eV": 2.46}]}, "notes_on_the_results": {"doubts": ["In r²SCAN this ideal crystal would gain by forming vacancies at any chemical potentials, so a real one probably differs from it, and nothing is given for an equilibrium.", "In r²SCAN the guest and a vacancy on the Al sites still repel by 0.31 eV when 5.19 Å apart. If that comes from the cell's size, that site's solution, binding and activation energies are off by up to as much.", "A host atom's hop limits the path, and atoms can take wrong sites well under its top. Cycles with two host atoms on wrong sites weren't tried, so the barrier is an upper bound."]}, "run_times": ["r²SCAN relaxation of the perfect supercell, in our DFT code (108 atoms): 48 s on 16 vCPUs (AMD EPYC).", "r²SCAN single points at the full cutoff, on the fine mesh with a search for lower electronic states, and on the coarse mesh, in our DFT code, 7 runs (107 to 108 atoms): 36 to 68 s each on one H100.", "single points in PBEsol, RPBE, optB86b-vdW, in our DFT code, 4 runs (107 to 108 atoms): 11 to 33 s each on one H100.", "relaxations of a reference crystal or molecule in each functional, in our DFT code, 8 runs (1 to 2 atoms): 6 to 18 s each on 8 vCPUs (AMD EPYC).", "a search for forms and paths with the learned potential PET-OMat-S 1.0, which only proposes structures (107 atoms): 877 s on 8 vCPUs (AMD EPYC).", "a stretch of the search for the lowest path, which is many r²SCAN relaxations and elastic bands, in our DFT code (107 atoms): 74 s on one H100.", "a search for single sites' forms with the learned potential PET-OMat-S 1.0, which only proposes structures, 2 runs (107 to 108 atoms): 71 to 178 s each on 4 vCPUs (AMD EPYC, Intel Xeon).", "r²SCAN relaxations of one site, in our DFT code, 2 runs (107 to 108 atoms): 40 to 69 s each on 8 vCPUs (AMD EPYC)."]}